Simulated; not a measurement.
{"formula": "Fe4Ta2O9", "space_group": "Cc", "property": "effective masses", "method": {"name": "r²SCAN+U without spin–orbit coupling or phonons, as the bare bands' conductivity masses, averaged over each edge's carriers at 300 K", "program": "The DFT code and BoltzTraP2 26.3.1"}, "notes": ["A carrier's mass is the harmonic mean over directions.", "The distance to the next band is the least at one k-point, among the states within 0.1 eV of the edge.", "A density-of-states mass is that of one band with both spins which would hold as many carriers.", "Spin–orbit coupling on its heavy atoms can change the masses markedly.", "The moments are held in their order, which a real crystal may have lost at 300 K. Another order, even of nearly the same energy, can halve or double a heavy mass.", "These masses can depend strongly on the U, and with the same U two codes differed by a quarter in one of our tests. Real carriers in such a crystal may hop as small polarons, which are left out.", "Coordinates of k are in the reciprocal axes of the conventional cell.", "The remaining notes are on the crystal's structure and ground state.", "In our tests on oxides, the gap in r²SCAN with a U missed measured ones by 0.5 eV on average, and was about as often too wide as too narrow.", "r²SCAN+U can choose the wrong magnetic order, or give one to a crystal that really has none.", "With a U, an order of the d orbitals can distort a crystal far more than it really does."], "caution": "Some of these results are doubtful; see the notes after them.", "structure": {"cell": {"a": 9.067, "b": 5.239, "c": 14.268, "beta": 90.21}, "sites": [["Fe", "4a", 0, 0.0046, 0], ["Fe", "4a", 0.0036, 0.0115, 0.294], ["Fe", "4a", 0.3333, 0.0056, 0.116], ["Fe", "4a", 0.3354, 0.0157, 0.3223], ["Ta", "4a", 0.1636, 0.4914, 0.9515], ["Ta", "4a", 0.1693, 0.482, 0.6651], ["O", "4a", 0.0029, 0.3289, 0.7235], ["O", "4a", 0.0066, 0.3293, 0.3891], ["O", "4a", 0.02, 0.3683, 0.0603], ["O", "4a", 0.1559, 0.1676, 0.8943], ["O", "4a", 0.1615, 0.2082, 0.5555], ["O", "4a", 0.1873, 0.1879, 0.2224], ["O", "4a", 0.3029, 0.3684, 0.059], ["O", "4a", 0.3255, 0.3039, 0.7228], ["O", "4a", 0.3368, 0.3679, 0.3972]], "relaxed_in": "r²SCAN+U (U = 2.5 eV on Fe)", "starting_structure": "a calculated one from the Materials Project"}, "values": {"electron_mass_mₑ": 4.4, "electron_masses_by_direction_mₑ": {"at 6° from [10−1]": 2.9, "at 27° from the normal to the bc plane": 5.5, "along b": 6.3}, "electron_density_of_states_mass_mₑ": 4.4, "effective_density_of_conduction_states_at_300_K_per_cm3": 2.3e+20, "conduction_bottom_at": "Γ", "distance_to_the_next_conduction_band_of_its_spin_eV": 0.0, "distance_to_the_conduction_bottom_of_the_other_spin_eV": 0.01, "hole_mass_mₑ": 24, "hole_masses_by_direction_mₑ": {"at 17° from the normal to the bc plane": 18, "at 17° from c": 25, "along b": 32}, "hole_density_of_states_mass_mₑ": 13, "effective_density_of_valence_states_at_300_K_per_cm3": 1.1e+21, "valence_top_at": "near k = (0, 0.15, 0)", "distance_to_the_next_valence_band_of_its_spin_eV": 0.0, "distance_to_the_valence_top_of_the_other_spin_eV": 0.03}, "ground_state": {"method": "r²SCAN+U", "program": "dft", "energy_above_hull_meV_per_atom": 3, "magnetic_order": "ferrimagnetic"}, "notes_on_the_results": {"notes": ["The valence band comes within 0.02 eV of its top at Γ too.", "The remaining notes are on the crystal's structure and ground state.", "The crystal's relaxation began in space group P-3c1 with 30 atoms in the primitive cell, and didn't keep that symmetry.", "The lowest calculated mixture of competing phases rests on the fitted energy of Fe, with which that metal's compounds are usually off by 0.1 eV for each of its atoms, and seldom by over 0.3. Alloys and other metal-rich compounds of Fe are left out in r²SCAN+U, and one of them might lower the mixture.", "Its opposed Fe moments are equal, as in an antiferromagnet, and it counts as ferrimagnetic only because no symmetry relates their sites."], "on_the_method": {"known_error": "We have no test on magnets or on bands as narrow as its electrons' and holes', whose masses depend strongly on the functional and the U, and whose real carriers often hop as small polarons."}}, "run_times": {"this_property": ["r²SCAN+U single point with band energies, 7 runs (30 atoms, 120 k-points, spin-polarised): from 46 s (bands at 1 k-point) to 3.8 min (bands at 320 k-points) on 16 vCPUs, summing to 16 min.", "BoltzTraP2, band interpolation and Boltzmann transport (30 atoms, 20 bands, 494 irreducible k-points): 68 s on 4 vCPUs (AMD EPYC).", "Together these used 4.3 vCPU-hours."]}}